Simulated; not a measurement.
{"material": "amorphous Hf₀.₇Ca₀.₃O₁.₇ on GaN", "family": "amorphous insulators on GaN and silicon carbide", "design": {"channel": "GaN", "host": "Hf", "guest": "Ca", "share": 0.3, "nitrogen": 0}, "what": "one cell of amorphous Hf₀.₇Ca₀.₃O₁.₇", "formula": "Ca11Hf26O63", "method": "Quenched from the melt with the learned potential PET-MAD, which also gave the vibrations, and relaxed with its cell in r²SCAN (our DFT code). The gap with vibrations is from one snapshot, so its difference from the gap at rest is noisy. A gap is at Γ. It passes over one filled level for every 20 anions, and up to as many empty ones that are spread over fewer than ten atoms. The optical permittivity is from r²SCAN in VASP.", "check_against_measurements": {"summary": "Barriers for holes were compared with 18 photoemission values from three groups, mostly of simple oxides on GaN. A change of insulator within one group's values was 0.63 eV off, against 1.03 eV for predicting no change, but among the metal oxides alone it was hardly better than predicting no change. Barriers for electrons failed the same check (1.6 eV off, no better than no change), and oxynitrides, the interface's own dipole and the other properties are unchecked.", "properties": {"barrier for holes": {"bar": "missed, with an error in a change of 0.63 eV, where 0.5 was allowed and predicting no change gives 1.03", "least_change_taken_as_resolved": "0.65 eV"}}, "failed": {"barrier for electrons": "an error in a change of 1.63 eV, against a bar of 0.50 and 1.60 for predicting no change"}}, "known_limit": "Against 12 measured cases on GaN and SiC, ten of this method's conduction edges were within about 0.8 eV, as often high as low. MgO's was about 3 eV too low, and that of an oxide of Al and Ti 1.5 eV too high. So a change in the barrier for electrons between insulators was no better than predicting none.", "caveats": ["By our own rule, a cell is partly crystallised if its cations' strongest Bragg peak is over half a perfect crystal's. Glassy ones have 0.15 to 0.4 of it, and some lie between.", "The hybrid's gaps of these glasses can miss those of real films by about 2 eV either way. Silica's is 9.9 eV against a measured 8.9 (Afanas'ev and Stesmans, 2000), and MgO's barriers on GaN are 2.3 eV for holes and 0.1 for electrons, against a measured 1.2 and 2.8 (Supardan and colleagues, 2019)."], "quench_ps": 14.1, "partly_crystallised": false, "density_g_cm3": 7.411, "optical_permittivity_zz": 3.78, "gap_ev": {"r2scan": 4.71, "hse06": 5.739, "dielectric_dependent_pbe0": 6.623, "dielectric_dependent_pbe0_with_vibrations": 6.48}, "cations": {"Ca": {"anions_around": 6.182, "median_bond_angstrom": 2.415}, "Hf": {"anions_around": 6.308, "median_bond_angstrom": 2.1}}, "largest_force_left_ev_angstrom": 0.05, "structure_from_learned_potential": {"lattice_angstrom": [[11.101, 0.0, 0.0], [0.0, 11.101, 0.0], [0.0, 0.0, 11.101]], "sites_fractional": [["Ca", 0.0672, 0.0827, 0.6171], ["O", 0.5691, 0.9154, 0.102], ["O", 0.2324, 0.8838, 0.0311], ["Hf", 0.5601, 0.1904, 0.5571], ["Ca", 0.9477, 0.2651, 0.162], ["Hf", 0.5583, 0.4713, 0.4057], ["Hf", 0.3893, 0.9398, 0.1062], ["Hf", 0.5941, 0.9191, 0.8992], ["O", 0.4804, 0.3243, 0.7642], ["O", 0.2427, 0.1049, 0.4685], ["O", 0.0774, 0.8294, 0.824], ["Hf", 0.7876, 0.9144, 0.6343], ["O", 0.0856, 0.3914, 0.4682], ["O", 0.5041, 0.1023, 0.3845], ["O", 0.4171, 0.791, 0.5806], ["Hf", 0.6118, 0.4364, 0.0321], ["Hf", 0.3775, 0.6721, 0.963], ["O", 0.8926, 0.4087, 0.3145], ["Ca", 0.3159, 0.4018, 0.1093], ["Hf", 0.1232, 0.2598, 0.8488], ["O", 0.6765, 0.7688, 0.5434], ["O", 0.4698, 0.5579, 0.7047], ["O", 0.91, 0.0586, 0.0955], ["O", 0.0074, 0.3336, 0.9698], ["Hf", 0.0461, 0.7804, 0.4456], ["Ca", 0.7556, 0.6688, 0.9099], ["O", 0.4496, 0.0788, 0.6334], ["O", 0.2253, 0.2956, 0.6931], ["Hf", 0.7918, 0.6292, 0.5211], ["Ca", 0.585, 0.74, 0.2259], ["Ca", 0.8386, 0.3153, 0.488], ["O", 0.6509, 0.2719, 0.3887], ["Hf", 0.8049, 0.5326, 0.2122], ["O", 0.2202, 0.8302, 0.4725], ["Ca", 0.2012, 0.752, 0.1922], ["Ca", 0.9409, 0.9538, 0.8988], ["O", 0.908, 0.7778, 0.5726], ["Hf", 0.3404, 0.9637, 0.5439], ["O", 0.9517, 0.6088, 0.8931], ["O", 0.9314, 0.6317, 0.3914], ["Hf", 0.5118, 0.2394, 0.238], ["O", 0.7681, 0.3875, 0.1121], ["O", 0.7571, 0.8685, 0.9819], ["O", 0.6246, 0.9025, 0.7247], ["O", 0.6567, 0.1411, 0.1871], ["Hf", 0.2929, 0.661, 0.5174], ["Hf", 0.5549, 0.7277, 0.6866], ["O", 0.9901, 0.9613, 0.462], ["O", 0.0981, 0.1192, 0.2399], ["O", 0.2668, 0.4974, 0.6061], ["O", 0.3133, 0.9336, 0.2709], ["O", 0.695, 0.2714, 0.6549], ["Hf", 0.233, 0.9125, 0.8492], ["O", 0.8429, 0.806, 0.7777], ["O", 0.1452, 0.4793, 0.8197], ["Hf", 0.7382, 0.0111, 0.093], ["Hf", 0.9859, 0.7023, 0.7386], ["O", 0.4178, 0.9772, 0.9136], ["O", 0.7753, 0.9419, 0.2683], ["O", 0.8714, 0.1526, 0.3523], ["O", 0.8823, 0.0434, 0.7184], ["O", 0.2814, 0.3108, 0.9239], ["O", 0.6958, 0.4712, 0.5325], ["O", 0.9939, 0.2911, 0.7055], ["O", 0.2317, 0.9722, 0.6767], ["O", 0.1143, 0.6651, 0.6044], ["Hf", 0.0808, 0.4509, 0.6433], ["O", 0.4795, 0.3534, 0.5252], ["Ca", 0.809, 0.225, 0.8109], ["Ca", 0.4483, 0.1829, 0.9058], ["O", 0.1194, 0.4135, 0.1763], ["Hf", 0.9659, 0.0012, 0.2825], ["O", 0.5334, 0.428, 0.2325], ["Hf", 0.3364, 0.4305, 0.7726], ["O", 0.1198, 0.0823, 0.8619], ["O", 0.9627, 0.5832, 0.1457], ["O", 0.3865, 0.1176, 0.1408], ["Hf", 0.06, 0.5114, 0.9996], ["O", 0.4404, 0.5054, 0.9529], ["O", 0.1782, 0.6292, 0.3646], ["Hf", 0.6183, 0.4392, 0.7059], ["O", 0.0359, 0.8363, 0.2693], ["O", 0.4332, 0.5952, 0.4183], ["O", 0.6967, 0.6121, 0.7107], ["O", 0.6991, 0.0514, 0.5339], ["O", 0.6701, 0.0869, 0.9297], ["O", 0.3128, 0.7524, 0.8206], ["O", 0.5108, 0.2925, 0.059], ["Ca", 0.2827, 0.3144, 0.4949], ["O", 0.5485, 0.7386, 0.8804], ["O", 0.6932, 0.6005, 0.3467], ["Hf", 0.0558, 0.497, 0.3224], ["O", 0.6734, 0.6051, 0.0948], ["O", 0.336, 0.2814, 0.2946], ["O", 0.22, 0.5964, 0.0351], ["Hf", 0.7049, 0.0864, 0.3581], ["O", 0.4086, 0.7439, 0.1254], ["O", 0.92, 0.5378, 0.636], ["Hf", 0.2655, 0.1083, 0.2895], ["O", 0.6921, 0.421, 0.8713]]}, "structure_after_r2scan": {"lattice_angstrom": [[11.166, -0.053, -0.08], [-0.053, 11.111, 0.143], [-0.08, 0.143, 11.001]], "sites_fractional": [["Ca", 0.0679, 0.0847, 0.6204], ["O", 0.5666, 0.9143, 0.1036], ["O", 0.2275, 0.8889, 0.0321], ["Hf", 0.5631, 0.1862, 0.5573], ["Ca", 0.9428, 0.268, 0.165], ["Hf", 0.558, 0.471, 0.4052], ["Hf", 0.3869, 0.9398, 0.1074], ["Hf", 0.5909, 0.9173, 0.8974], ["O", 0.4772, 0.3262, 0.7668], ["O", 0.2439, 0.106, 0.4633], ["O", 0.0789, 0.827, 0.8214], ["Hf", 0.792, 0.9127, 0.635], ["O", 0.0896, 0.3907, 0.4675], ["O", 0.5092, 0.0996, 0.3864], ["O", 0.4191, 0.7922, 0.5772], ["Hf", 0.6115, 0.4414, 0.0366], ["Hf", 0.3778, 0.6725, 0.9636], ["O", 0.8935, 0.4118, 0.3175], ["Ca", 0.3156, 0.4026, 0.11], ["Hf", 0.1231, 0.2574, 0.8503], ["O", 0.6783, 0.7711, 0.5379], ["O", 0.4721, 0.5591, 0.7036], ["O", 0.9052, 0.0605, 0.0924], ["O", 0.0061, 0.3301, 0.969], ["Hf", 0.0463, 0.78, 0.4459], ["Ca", 0.7556, 0.6685, 0.9083], ["O", 0.4517, 0.0748, 0.6338], ["O", 0.2231, 0.2969, 0.6953], ["Hf", 0.7918, 0.6294, 0.5203], ["Ca", 0.582, 0.7394, 0.2292], ["Ca", 0.8385, 0.3166, 0.4923], ["O", 0.6522, 0.2729, 0.3871], ["Hf", 0.8088, 0.54, 0.214], ["O", 0.2191, 0.8296, 0.4746], ["Ca", 0.1927, 0.7505, 0.1848], ["Ca", 0.9433, 0.9458, 0.9032], ["O", 0.9089, 0.7751, 0.5731], ["Hf", 0.3403, 0.964, 0.5394], ["O", 0.9498, 0.6058, 0.895], ["O", 0.9315, 0.6329, 0.3889], ["Hf", 0.5126, 0.2392, 0.2388], ["O", 0.7675, 0.3943, 0.1175], ["O", 0.7532, 0.8695, 0.9817], ["O", 0.6311, 0.8989, 0.7245], ["O", 0.6544, 0.1398, 0.1863], ["Hf", 0.2948, 0.6611, 0.5159], ["Hf", 0.5581, 0.7276, 0.6819], ["O", 0.991, 0.9602, 0.4634], ["O", 0.095, 0.1204, 0.2348], ["O", 0.2692, 0.4977, 0.6061], ["O", 0.3134, 0.9361, 0.2736], ["O", 0.6927, 0.271, 0.6615], ["Hf", 0.2331, 0.9133, 0.8469], ["O", 0.8474, 0.803, 0.7801], ["O", 0.1437, 0.4791, 0.8201], ["Hf", 0.734, 0.0122, 0.0911], ["Hf", 0.9878, 0.699, 0.7393], ["O", 0.4154, 0.9748, 0.9124], ["O", 0.776, 0.9435, 0.2709], ["O", 0.8727, 0.1549, 0.3514], ["O", 0.8836, 0.0405, 0.7229], ["O", 0.2801, 0.3095, 0.9277], ["O", 0.6946, 0.4707, 0.534], ["O", 0.9934, 0.2886, 0.7046], ["O", 0.2328, 0.9733, 0.6727], ["O", 0.1146, 0.6603, 0.604], ["Hf", 0.0826, 0.4514, 0.6417], ["O", 0.4807, 0.349, 0.523], ["Ca", 0.8144, 0.2206, 0.8131], ["Ca", 0.4495, 0.1823, 0.9111], ["O", 0.118, 0.4123, 0.1766], ["Hf", 0.9637, 0.0024, 0.2822], ["O", 0.5287, 0.4308, 0.2309], ["Hf", 0.3376, 0.4322, 0.7762], ["O", 0.12, 0.0798, 0.8574], ["O", 0.9683, 0.5852, 0.1459], ["O", 0.3864, 0.1181, 0.1371], ["Hf", 0.0612, 0.5071, 0.9982], ["O", 0.4363, 0.5058, 0.9526], ["O", 0.179, 0.6301, 0.3638], ["Hf", 0.6176, 0.4385, 0.7079], ["O", 0.0356, 0.8403, 0.268], ["O", 0.4364, 0.5961, 0.4194], ["O", 0.699, 0.6128, 0.7072], ["O", 0.7046, 0.0543, 0.5374], ["O", 0.6629, 0.0876, 0.9276], ["O", 0.3096, 0.7529, 0.8205], ["O", 0.5136, 0.2946, 0.0595], ["Ca", 0.2835, 0.3123, 0.4957], ["O", 0.5461, 0.737, 0.8781], ["O", 0.6946, 0.6011, 0.3466], ["Hf", 0.0566, 0.4981, 0.3205], ["O", 0.6732, 0.6101, 0.0969], ["O", 0.3378, 0.2795, 0.2928], ["O", 0.22, 0.595, 0.0339], ["Hf", 0.7075, 0.0867, 0.3584], ["O", 0.4043, 0.7445, 0.1266], ["O", 0.9205, 0.5333, 0.6335], ["Hf", 0.262, 0.1099, 0.283], ["O", 0.6892, 0.4289, 0.8755]]}, "run_times": ["r²SCAN and HSE06 on the channel's crystal in our DFT code (4 atoms): 11 s on 16 vCPUs (Intel Xeon).", "melt, quench and vibrations of the glass with PET-MAD, 6 runs (100 atoms): 1,491 to 6,026 s each on 4 vCPUs (AMD EPYC).", "r²SCAN relaxation of the glass in our DFT code, 6 runs (100 atoms): 121 to 696 s each on 16 vCPUs (AMD EPYC).", "levels of the glass in our DFT code, once with HSE06 and twice with dielectric-dependent PBE0, 6 runs (100 atoms): 595 to 1,280 s each on 16 vCPUs (AMD EPYC, Intel Xeon).", "melt and quench of the insulator on the channel with PET-MAD, 10 runs (285 atoms): 694 to 2,800 s each on 16 vCPUs (AMD EPYC, Intel Xeon).", "r²SCAN relaxation of the stack in our DFT code, 10 runs (375 atoms): 449 to 1,456 s each on 16 vCPUs (AMD EPYC, Intel Xeon)."]}